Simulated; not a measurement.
{"formula": "SrCa2P2", "space_group": "P-3m1", "property": "point defect", "of": {"defect": "interstitial Sr"}, "method": {"name": "HSE06 supercell at one k-point, with the atoms held where r²SCAN+rVV10 left them after a search in PBEsol, and corrected for its size", "program": "VASP 6.6.1, with our DFT code for the band gap and the permittivities, and pydefect 0.10.1 for the correction"}, "notes": ["Charges from +2 to 0 were calculated, in a supercell of 50 atoms whose images lie 11.0 Å apart. There, at one mean-value k-point, away from Γ, VASP relaxed six defect structures with PBEsol, and then, with r²SCAN+rVV10, the best at each charge that the defect held. A relaxation stops, often at its first step in the second functional, once it is predicted to gain under 4 meV more in the first or 8 meV in the second, and that gain is counted. One that runs out of steps may have up to 50 meV left. The size correction (after Kumagai and Oba) uses a static permittivity of 12.0 to 14.9 by axis.", "Only its likeliest places were calculated, so a lower one may have been missed. Only the nearest neighbours are listed, so longer bonds may be left out.", "A shallow level's depth isn't the hybrid's own, since the model takes its mass and permittivity from the study in r²SCAN.", "The remaining notes are on the crystal's structure and ground state.", "The gap in r²SCAN+rVV10 is typically 20 to 30% too narrow, by our tests."], "caution": "Some of these results are doubtful; see the notes after them.", "structure": {"cell": {"a": 4.689, "c": 7.435}, "sites": [["Sr", "1a", 0, 0, 0], ["Ca", "2d", "1/3", "2/3", 0.3532], ["P", "2d", "1/3", "2/3", 0.7555]], "relaxed_in": "r²SCAN+rVV10", "starting_structure": "a calculated one from the Alexandria database"}, "values": {"host_band_gap_eV": 2.32, "stable_charges": [2, 1, 0], "further_charges_may_be_stable": true, "transition_levels": [{"charges": "+2/+1", "above_valence_band_eV": 2.07, "below_conduction_band_eV": 0.25, "kind": "shallow donor"}, {"charges": "+1/0", "above_valence_band_eV": 2.26, "below_conduction_band_eV": 0.06, "kind": "shallow donor"}]}, "ground_state": {"method": "r²SCAN+rVV10", "program": "our DFT code", "energy_above_hull_meV_per_atom": 0, "magnetic_order": "none"}, "notes_on_the_results": {"notes": ["VASP then ran HSE06 on two of the defect's structures and on the perfect cell, with the atoms held. Those are the states that were stable in r²SCAN or might become so, and the hybrid hasn't tested any other charge. The valence-band top is the perfect cell's highest level, moved by r²SCAN's step from its k-point to the true top, and the gap of 2.3 eV is HSE06's by our DFT code.", "As the Fermi level rises through the gap, the defect's charge goes from +2 to +1, then 0. (+2/+1) is shallow: no deeper state of its electron was found, and a hydrogen-like model with a calculated band mass of 0.75 free-electron masses binds it by roughly 0.25 eV. (+1/0) is shallow: no deeper state of its electron was found, and a hydrogen-like model with a calculated band mass of 0.75 free-electron masses binds it by roughly 0.061 eV. No negative state was found to be stable in the gap.", "Counting from the valence-band top, the study from r²SCAN+rVV10's energies, in the same gap, has (+2/+1) shallow, about 0.25 eV from the conduction-band bottom by a hydrogen-like model; (+1/0) shallow, about 0.061 eV from the conduction-band bottom by a hydrogen-like model.", "At a charge of +2, it has 6 P at 3.14 to 3.17 Å, 6 Ca at 3.18 Å and 2 Sr at 3.76 Å.", "In HSE06 some of the charge is in a band at a charge of +1, so that state is left out.", "No run was made at a negative charge, since the search stops where PBEsol shows no level of the defect's own for more electrons, so such a state isn't ruled out.", "These further numbers aren't settled. A state at a charge of +1 isn't counted, since some of the charge is in a band. If it is counted, then by HSE06's own states, at +2 and +1, (+2/+1) lies 0.32 eV below the conduction-band bottom. The energy of so spread an electron depends on the cell. At its one k-point, the perfect crystal's lowest empty level lies 0.19 eV above the conduction-band bottom, and the electron gains up to 0.09 eV by exchange with itself."], "on_the_method": {"known_error": "This sort of defect wasn't checked systematically, but donors' levels deeper than 0.1 eV were 0.3 eV from measured ones on average, and anion vacancies' 0.5 eV."}}, "run_times": {"this_property": ["Our DFT code, r²SCAN single point, 2 runs (5 atoms): 5 s (75 k-points) and 7 s (320 k-points) on 4 vCPUs (AMD EPYC).", "Our DFT code, r²SCAN single point with band energies, 2 runs (5 atoms, 75 k-points): 5 s (bands at 21 k-points) and 9 s (bands at 68 k-points) on 4 vCPUs (AMD EPYC).", "Our DFT code, HSE06 single point with band energies (5 atoms, 75 k-points, bands at 4 k-points): 29 s on 16 vCPUs (AMD EPYC).", "Our DFT code, r²SCAN single point with band energies (5 atoms, 144 k-points, bands at 4 k-points): 7 s on 4 vCPUs (AMD EPYC).", "Our DFT code, r²SCAN DFPT Γ-point phonons, permittivity and Born charges with their ground state (5 atoms, 144 k-points, further k-points of its own for the field's response): 12 s on 16 vCPUs (AMD EPYC).", "pydefect, finite-size charge corrections, 7 runs: 2 to 3 s each on 4 vCPUs (AMD EPYC), summing to 16 s.", "Its runs, timed or not, include those on the perfect crystal, and the semilocal search for the defect's structures."]}}